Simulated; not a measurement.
{"formula": "Cs3SbS4·H2O", "space_group": "P2_1/c", "property": "orbital make-up of the electronic states", "method": {"name": "r²SCAN+rVV10, with Löwdin's projections of the states", "program": "our DFT code", "known_error": "In our tests on 61 crystals, our DFT code and VASP agreed within 0.05 eV on a centre and 1 point on a share nine times in ten, but another choice of orbitals often changes a share by 10 to 60% of itself, and typically moves a centre by 0.1 eV, or by 0.3 for an early metal's d and 0.7 for a metal's p."}, "notes": ["Our DFT code projects the states on free atoms' orbitals, made orthogonal by Löwdin's method, and our own script averages over energy, so counts and shares are approximate.", "A shell's centre is the mean energy of the middle 80% of its filled states, over all its element's atoms, and its marks are the means around their 10% and 90% points. Its count includes its share of the bonds, so a formally empty shell has one too.", "Energies are from the valence-band top, and states are counted down to −12 eV, or −17 for Cs 5p and Sb 5s. A shell may have gaps between its marks, so its centre is a mean and needn't be a level. Weight in a distant band can pull a mark far out, and the centre too.", "The shares of the highest filled and the lowest empty state are means over any states that are degenerate with them. Those within 0.3 eV can differ, since a flatter band nearby can outweigh that state.", "The rest of the states lies in shells that aren't named, such as most elements' outer s, or in no orbital, as between the atoms. Most metals' empty p shells aren't projected on, so their neighbours' counts and shares take in part of that weight.", "The empty d shell of Cs isn't projected on, so the other atoms' shares take in part of that weight.", "These states are calculated without spin–orbit coupling, which would split Cs 5p and Sb 5p.", "The remaining notes are on the crystal's structure and ground state.", "The gap in r²SCAN+rVV10 is typically 20 to 30% too narrow, by our tests."], "caution": "Some of these results are doubtful; see the notes after them.", "values": {"filled_shells": {"Cs 5p": {"electrons_per_atom": 6.0, "centre_eV": -7.21, "lower_mark_eV": -7.6, "upper_mark_eV": -6.9}, "Sb 5s": {"electrons_per_atom": 1.3, "centre_eV": -10.09, "lower_mark_eV": -13.3, "upper_mark_eV": -6.5}, "Sb 5p": {"electrons_per_atom": 2.5, "centre_eV": -5.32, "lower_mark_eV": -11.4, "upper_mark_eV": -2.9}, "O 2p": {"electrons_per_atom": 5.1, "centre_eV": -4.6, "lower_mark_eV": -8.3, "upper_mark_eV": -2.4}, "H 1s": {"electrons_per_atom": 0.4, "centre_eV": -7.53, "lower_mark_eV": -9.2, "upper_mark_eV": -3.6}, "S 3p": {"electrons_per_atom": 4.9, "centre_eV": -1.01, "lower_mark_eV": -3.7, "upper_mark_eV": -0.1}}, "shares_within_0.3_eV_of_the_valence_band_top_percent": {"S 3p": 96, "O 2p": 1, "the rest": 3}, "shares_within_0.3_eV_of_the_conduction_band_bottom_percent": {"S 3p": 56, "Sb 5s": 27, "the rest": 17}, "shares_of_the_highest_filled_state_percent": {"S 3p": 97, "the rest": 3}, "shares_of_the_lowest_empty_state_percent": {"S 3p": 46, "Sb 5s": 20, "the rest": 33}}, "structure": {"cell": {"a": 9.788, "b": 9.858, "c": 15.957, "beta": 126.96}, "sites": [["Cs", "4e", 0.0763, 0.0845, 0.4259], ["Cs", "4e", 0.2161, 0.5726, 0.4586], ["Cs", "4e", 0.3987, 0.6344, 0.7952], ["Sb", "4e", 0.2503, 0.2095, 0.7767], ["O", "4e", 0.2701, 0.6533, 0.0963], ["H", "4e", 0.3128, 0.5993, 0.1596], ["H", "4e", 0.366, 0.6564, 0.0916], ["S", "4e", 0.0139, 0.6744, 0.7555], ["S", "4e", 0.2159, 0.1785, 0.1363], ["S", "4e", 0.3776, -0.0031, 0.8023], ["S", "4e", 0.4329, 0.1672, 0.4324]], "relaxed_in": "r²SCAN+rVV10", "starting_structure": "a calculated one from the Materials Project"}, "ground_state": {"method": "r²SCAN+rVV10", "program": "our DFT code", "energy_above_hull_meV_per_atom": 0, "magnetic_order": "none"}, "notes_on_the_results": {"notes": ["What a shell has below the lowest energy that is counted, as in the 2s bands of N, O and F, is left out, so its count can be short. That limit may run through a band here, so the marks and centres of Sb 5p may depend on it.", "The highest energy at which Cs 5p holds most of the states is −6.87 eV, and the next band begins 0.10 eV above that."]}, "run_times": {"this_property": ["Our DFT code, r²SCAN+rVV10 single point with density of states (44 atoms, 3×3×3 k-mesh, 180-point k-mesh for the density of states): 3.7 min on 16 vCPUs (AMD EPYC)."]}}